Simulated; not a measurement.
{"formula": "YbGaAl", "space_group": "P6_3/mmc", "property": "electron–phonon coupling and superconductivity", "method": {"name": "An attempt at harmonic phonons and their coupling to the electrons by linear response in PBEsol, with spin–orbit coupling", "program": "dft", "known_error": "In our tests on 11 heavy superconductors it gave 0.4 to 3.4 times the measured transition temperatures, and typically 0.8 times, but no crystal in those tests has f electrons among its bands."}, "notes": ["The second relaxation has no spin–orbit coupling.", "It's in PBEsol since we don't run r²SCAN's linear response with spin–orbit coupling.", "The remaining notes are on the crystal's structure and ground state.", "A real form can lie above another if it is made at high pressure or temperature. DFT can also misrank two forms, as r²SCAN puts rutile above anatase, and hcp Co above bcc.", "r²SCAN binds trivalent Yb too weakly, by about 0.6 eV for each Yb atom beyond its usual error, and divalent YbCl₂ by 0.4, in our tests against measurement. It also puts Yb's filled 4f levels too high, which narrows the gap of a compound of divalent Yb or closes it."], "caution": "The crystal's structure or ground state is in some doubt; see the notes after the results.", "values": {"electron_phonon_coupling_lambda": null, "superconducting_temperature_K": null}, "structure": {"cell": {"a": 4.439, "c": 7.16}, "sites": [["Yb", "2a", 0, 0, 0], ["Ga", "2c", "1/3", "2/3", 0.25], ["Al", "2d", "1/3", "2/3", 0.75]], "relaxed_in": "r²SCAN", "starting_structure": "a calculated one from the Materials Project"}, "ground_state": {"method": "r²SCAN", "program": "dft", "energy_above_hull_meV_per_atom": 39, "magnetic_order": "none"}, "notes_on_the_results": {"notes": ["No value is given. In PBEsol it has an imaginary harmonic phonon, of 14.3i meV at Γ. The crystal may distort, or be held by its atoms' own motion, or the functional may be wrong. In that phonon, Al has 68% of the atoms' mean square displacement and Ga 31%. That displacement is 100% along c. Of the mean square motion between Al and its nearest neighbours (Ga), nearly all is across the bonds. For the linear response, the crystal was first relaxed again in PBEsol, where its volume is 3.4% smaller and its cell's proportions change by 5%. PBEsol treats the f electrons of Yb as ordinary band electrons, which is wrong where they are nearly localised.", "The remaining notes are on the crystal's structure and ground state.", "Another structure of this formula, one built by analogy with a form of TmGaAl, in space group C2/m, lies 7 meV per atom below the crystal.", "Spin–orbit coupling takes the ground state's density of states at the Fermi level from 0.66 to 2.09 per eV per atom. So large a change may come from a sharp peak, and is then unreliable."]}, "run_times": {"this_property": ["PBEsol single point, 2 runs (6 atoms): 3 s (100 k-points) and 7 s (847 k-points) on 4 vCPUs (AMD EPYC).", "PBEsol relaxation, 2 runs (6 atoms, 5 steps): 10 s (486 k-points) and 11 s (847 k-points) on 4 vCPUs (AMD EPYC).", "PBEsol+SOC DFPT electron–phonon coupling with its ground state, Boltzmann resistivity and Eliashberg equations, stopped early after an imaginary phonon (6 atoms, 144 k-points, 18-point q-mesh): 5.7 min on 60 vCPUs (Intel Xeon).", "Together these used 5.7 vCPU-hours."]}}